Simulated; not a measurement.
{"formula": "C16H40Br6Mg4O5", "space_group": "I-4", "property": "electric field gradients and quadrupole couplings", "method": {"name": "r²SCAN+rVV10", "program": "dft", "known_error": "In our tests on 74 crystals, 83 quadrupole couplings of various elements lay typically 10% from the measured ones, and within 25% four times in five, though small ones can be far off."}, "notes": ["The gradients are for atoms at rest. Vzz is the tensor's principal value of largest size. A coupling is the size of eQVzz/h, for the isotope's tabulated quadrupole moment Q (Stone, IAEA, INDC(NDS)-0833, 2021). A site's number counts its element's sites in the structure's order.", "Our tests had no ²H. Where water or a CH₃, NH₃ or NH₄ group turns, a measured coupling is an average, and can be far smaller.", "The remaining notes are on the crystal's structure and ground state.", "In a crystal of molecules, the gap in r²SCAN+rVV10 was typically 35 to 45% narrower than by G₀W₀ in our tests."], "values": {"sites": {"Mg": {"Vzz_1e21_V_per_m2": -3.52, "asymmetry": 0.03, "isotope": "25Mg", "quadrupole_coupling_size_MHz": 16.9, "highest_NQR_line_MHz": 5.08}, "H1": {"Vzz_1e21_V_per_m2": 2.82, "asymmetry": 0.03, "isotope": "2H", "quadrupole_coupling_size_MHz": 0.195, "highest_NQR_line_MHz": 0.148}, "H2": {"Vzz_1e21_V_per_m2": 2.71, "asymmetry": 0.08, "isotope": "2H", "quadrupole_coupling_size_MHz": 0.187, "highest_NQR_line_MHz": 0.144}, "H3": {"Vzz_1e21_V_per_m2": 2.65, "asymmetry": 0.09, "isotope": "2H", "quadrupole_coupling_size_MHz": 0.183, "highest_NQR_line_MHz": 0.142}, "H4": {"Vzz_1e21_V_per_m2": 2.69, "asymmetry": 0.11, "isotope": "2H", "quadrupole_coupling_size_MHz": 0.186, "highest_NQR_line_MHz": 0.144}, "H5": {"Vzz_1e21_V_per_m2": 2.81, "asymmetry": 0.03, "isotope": "2H", "quadrupole_coupling_size_MHz": 0.194, "highest_NQR_line_MHz": 0.147}, "H6": {"Vzz_1e21_V_per_m2": 2.79, "asymmetry": 0.04, "isotope": "2H", "quadrupole_coupling_size_MHz": 0.193, "highest_NQR_line_MHz": 0.146}, "H7": {"Vzz_1e21_V_per_m2": 2.66, "asymmetry": 0.1, "isotope": "2H", "quadrupole_coupling_size_MHz": 0.184, "highest_NQR_line_MHz": 0.142}, "H8": {"Vzz_1e21_V_per_m2": 2.8, "asymmetry": 0.02, "isotope": "2H", "quadrupole_coupling_size_MHz": 0.193, "highest_NQR_line_MHz": 0.146}, "H9": {"Vzz_1e21_V_per_m2": 2.76, "asymmetry": 0.03, "isotope": "2H", "quadrupole_coupling_size_MHz": 0.19, "highest_NQR_line_MHz": 0.144}, "H10": {"Vzz_1e21_V_per_m2": 2.8, "asymmetry": 0.03, "isotope": "2H", "quadrupole_coupling_size_MHz": 0.193, "highest_NQR_line_MHz": 0.146}, "C1": {"Vzz_1e21_V_per_m2": 0.56, "asymmetry": 0.19}, "C2": {"Vzz_1e21_V_per_m2": 4.9, "asymmetry": 0.18}, "C3": {"Vzz_1e21_V_per_m2": 4.7, "asymmetry": 0.1}, "C4": {"Vzz_1e21_V_per_m2": 0.66, "asymmetry": 0.4}, "O1": {"Vzz_1e21_V_per_m2": -0.092, "asymmetry": 0.0, "isotope": "17O", "quadrupole_coupling_size_MHz": 0.057, "highest_NQR_line_MHz": 0.017}, "O2": {"Vzz_1e21_V_per_m2": -18.9, "asymmetry": 0.76, "isotope": "17O", "quadrupole_coupling_size_MHz": 11.7, "highest_NQR_line_MHz": 3.23}, "Br1": {"Vzz_1e21_V_per_m2": -6.18, "asymmetry": 0.27, "Vzz_axis": "at right angles to c", "isotope": "79Br", "quadrupole_coupling_size_MHz": 46.2, "highest_NQR_line_MHz": 23.4}, "Br2": {"Vzz_1e21_V_per_m2": -7.52, "asymmetry": 0.21, "Vzz_axis": "at 89° to its shortest bond (to Mg)", "isotope": "79Br", "quadrupole_coupling_size_MHz": 56.2, "highest_NQR_line_MHz": 28.3}}}, "structure": {"cell": {"a": 10.158, "c": 15.146}, "sites": [["Mg", "8g", 0.094, 0.1272, 0.9264], ["H", "8g", 0.0331, 0.1937, 0.5676], ["H", "8g", 0.0728, 0.611, 0.6358], ["H", "8g", 0.0693, 0.744, 0.7117], ["H", "8g", 0.0894, 0.6904, 0.1895], ["H", "8g", 0.0983, 0.1101, 0.414], ["H", "8g", 0.1139, 0.7659, 0.5118], ["H", "8g", 0.1069, 0.2586, 0.3038], ["H", "8g", 0.1426, 0.8205, 0.323], ["H", "8g", 0.1566, 0.6503, 0.3474], ["H", "8g", 0.2005, 0.7552, 0.8311], ["C", "8g", 0.0737, 0.8021, 0.5742], ["C", "8g", 0.1091, 0.71, 0.6487], ["C", "8g", 0.1913, 0.6993, 0.2117], ["C", "8g", 0.1983, 0.7312, 0.3088], ["O", "2a", 0, 0, 0], ["O", "8g", 0.1973, 0.2492, 0.8418], ["Br", "4e", 0, 0, 0.2102], ["Br", "8g", 0.0484, 0.6884, 0.9961]], "relaxed_in": "r²SCAN+rVV10", "starting_structure": "a measured one from the Crystallography Open Database"}, "ground_state": {"method": "r²SCAN+rVV10", "program": "dft", "energy_above_hull_meV_per_atom": 104, "magnetic_order": "none"}, "notes_on_the_results": {"notes": ["By Löwdin's projections, Br1's p orbital along the axis of Vzz holds 1.95 electrons, and the two across it 1.89 each on average; Br2's p orbital along the axis of Vzz holds 1.96 electrons, and the two across it 1.89 each on average. These counts move charge from anions to cations, so they compare only between sites with like neighbours, and to about 0.03 electron. In our tests an imbalance of under 0.2 electron followed the gradient poorly.", "The remaining notes are on the crystal's structure and ground state.", "Its volume ends 7% smaller than in the measured structure from which it began. The calculation leaves out thermal and zero-point expansion."]}, "run_times": {"this_property": ["r²SCAN+rVV10 single point with electric field gradients (71 atoms, 4×4×4 k-mesh): 19 s on 16 vCPUs (AMD EPYC).", "r²SCAN+rVV10 single point (71 atoms, 4×4×4 k-mesh): 25 s on 16 vCPUs (AMD EPYC).", "Together these used 12 vCPU-minutes."]}}